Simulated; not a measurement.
{"formula": "In3AsSe2S", "space_group": "Pmn2_1", "property": "Raman spectrum", "method": {"name": "harmonic modes at Γ, from force constants by displacements in r²SCAN+rVV10, and Born charges and Raman tensors by perturbation theory in r²SCAN, with Placzek's formula for a powder's areas at 532 nm and 300 K, off resonance", "program": "The DFT code, with our own scripts for the modes, their symmetries and their areas", "known_error": "In our tests on 40 insulators, half of 110 measured Raman lines were met within 1.4%, and nine in ten within 7%."}, "notes": ["Strongest means of largest area. Widths aren't calculated, and a narrow line may stand taller.", "Only a few kinds of bond are examined in naming a mode's motion, so it may also stretch others.", "Stability away from Γ wasn't calculated."], "caution": "Some of these results are doubtful; see the notes after them.", "values": {"lines_allowed_by_symmetry": 39, "strongest_line_cm-1": null, "strongest_line_percent_of_area": null, "strongest_line_efficiency_1e-9_per_cm_per_sr": null, "total_efficiency_1e-9_per_cm_per_sr": null, "lines": [{"frequency_cm-1": 15, "symmetry": "B1", "area_percent_of_strongest": null, "kinetic_energy_and_motion": "In 59%, Se 26%"}, {"frequency_cm-1": 26, "symmetry": "A2", "area_percent_of_strongest": null, "kinetic_energy_and_motion": "Se 98%"}, {"frequency_cm-1": 28, "symmetry": "A1", "area_percent_of_strongest": null, "kinetic_energy_and_motion": "In 57%, Se 30%"}, {"frequency_cm-1": 30, "symmetry": "B1", "area_percent_of_strongest": null, "kinetic_energy_and_motion": "Se 86%"}, {"frequency_cm-1": 38, "symmetry": "A2", "area_percent_of_strongest": null, "kinetic_energy_and_motion": "In 75%"}, {"frequency_cm-1": 50, "symmetry": "B2", "area_percent_of_strongest": null, "kinetic_energy_and_motion": "In 66%, Se 17%"}, {"frequency_cm-1": 52, "symmetry": "A2", "area_percent_of_strongest": null, "kinetic_energy_and_motion": "In 73%, As 18%"}, {"frequency_cm-1": 55, "symmetry": "B1", "area_percent_of_strongest": null, "kinetic_energy_and_motion": "In 79%"}, {"frequency_cm-1": 55, "symmetry": "A2", "area_percent_of_strongest": null, "kinetic_energy_and_motion": "In 74%, Se 21%"}, {"frequency_cm-1": 58, "symmetry": "B2", "area_percent_of_strongest": null, "kinetic_energy_and_motion": "In 54%, Se 28%"}, {"frequency_cm-1": 59, "symmetry": "A1", "area_percent_of_strongest": null, "kinetic_energy_and_motion": "In 70%"}, {"frequency_cm-1": 68, "symmetry": "A1", "area_percent_of_strongest": null, "kinetic_energy_and_motion": "In 67%, Se 20%"}, {"frequency_cm-1": 79, "symmetry": "B2", "area_percent_of_strongest": null, "kinetic_energy_and_motion": "Se 52%, In 47%"}, {"frequency_cm-1": 90, "symmetry": "A1", "area_percent_of_strongest": null, "kinetic_energy_and_motion": "In 62%, Se 31%"}, {"frequency_cm-1": 95, "symmetry": "B2", "area_percent_of_strongest": null, "kinetic_energy_and_motion": "In 66%, Se 22%"}, {"frequency_cm-1": 103, "symmetry": "A1", "area_percent_of_strongest": null, "kinetic_energy_and_motion": "In 67%, S 29%"}, {"frequency_cm-1": 134, "symmetry": "A1", "area_percent_of_strongest": null, "kinetic_energy_and_motion": "Se 92%"}, {"frequency_cm-1": 151, "symmetry": "B2", "area_percent_of_strongest": null, "kinetic_energy_and_motion": "In 76%, S 17%"}, {"frequency_cm-1": 170, "symmetry": "B1", "area_percent_of_strongest": null, "kinetic_energy_and_motion": "Se 62%, In 38%; stretches In–Se"}, {"frequency_cm-1": 177, "symmetry": "A2", "area_percent_of_strongest": null, "kinetic_energy_and_motion": "Se 73%, In 27%; stretches In–Se"}, {"frequency_cm-1": 179, "symmetry": "B2", "area_percent_of_strongest": null, "kinetic_energy_and_motion": "Se 86%; stretches In–Se"}, {"frequency_cm-1": 191, "symmetry": "B2", "area_percent_of_strongest": null, "kinetic_energy_and_motion": "S 35%, In 27%, As 25%"}, {"frequency_cm-1": 198, "symmetry": "A1", "area_percent_of_strongest": null, "kinetic_energy_and_motion": "Se 47%, In 28%, S 15%; stretches In–Se"}, {"frequency_cm-1": 202, "symmetry": "A1", "area_percent_of_strongest": null, "kinetic_energy_and_motion": "Se 36%, S 24%, In 21%; stretches In–Se"}, {"frequency_cm-1": 203, "symmetry": "B2", "area_percent_of_strongest": null, "kinetic_energy_and_motion": "In 42%, Se 41%, As 16%; stretches In–Se"}, {"frequency_cm-1": 216, "symmetry": "A1", "area_percent_of_strongest": null, "kinetic_energy_and_motion": "As 56%, In 35%"}, {"frequency_cm-1": 217, "symmetry": "B2", "area_percent_of_strongest": null, "kinetic_energy_and_motion": "As 50%, Se 21%, In 16%"}, {"frequency_cm-1": 226, "symmetry": "B1", "area_percent_of_strongest": null, "kinetic_energy_and_motion": "As 60%, In 38%"}, {"frequency_cm-1": 227, "symmetry": "A2", "area_percent_of_strongest": null, "kinetic_energy_and_motion": "As 64%, In 34%"}, {"frequency_cm-1": 228, "symmetry": "B2", "area_percent_of_strongest": null, "kinetic_energy_and_motion": "In 40%, Se 34%, As 26%; stretches In–Se"}, {"frequency_cm-1": 236, "symmetry": "A1", "area_percent_of_strongest": null, "kinetic_energy_and_motion": "In 39%, As 34%, Se 28%; stretches In–Se"}, {"frequency_cm-1": 236, "symmetry": "A1", "area_percent_of_strongest": null, "kinetic_energy_and_motion": "In 36%, As 26%, S 20%"}, {"frequency_cm-1": 241, "symmetry": "B2", "area_percent_of_strongest": null, "kinetic_energy_and_motion": "In 46%, Se 33%, As 18%; stretches In–Se"}, {"frequency_cm-1": 248, "symmetry": "B2", "area_percent_of_strongest": null, "kinetic_energy_and_motion": "In 38%, Se 25%, As 21%"}, {"frequency_cm-1": 249, "symmetry": "B1", "area_percent_of_strongest": null, "kinetic_energy_and_motion": "S 83%; stretches In–S"}, {"frequency_cm-1": 249, "symmetry": "A1", "area_percent_of_strongest": null, "kinetic_energy_and_motion": "Se 56%, In 39%; stretches In–Se"}, {"frequency_cm-1": 250, "symmetry": "A2", "area_percent_of_strongest": null, "kinetic_energy_and_motion": "S 82%; stretches In–S"}, {"frequency_cm-1": 304, "symmetry": "B2", "area_percent_of_strongest": null, "kinetic_energy_and_motion": "S 87%; stretches In–S"}, {"frequency_cm-1": 310, "symmetry": "A1", "area_percent_of_strongest": null, "kinetic_energy_and_motion": "S 85%; stretches In–S"}], "optical_modes_by_where_symmetry_allows_them": {"Raman": "7A2", "Raman and infrared": "13A1 + 6B1 + 13B2"}, "mean_electronic_permittivity": 7.51}, "structure": {"cell": {"a": 4.116, "b": 16.499, "c": 5.856}, "sites": [["In", "2a", 0, 0.0679, 0], ["In", "2a", 0, 0.5658, 0.0231], ["In", "2a", 0, 0.8007, 0.0222], ["As", "2a", 0, 0.9323, 0.7688], ["Se", "2a", 0, 0.4264, 0.8072], ["Se", "2a", 0, 0.6832, 0.7476], ["S", "2a", 0, 0.1975, 0.7792]], "relaxed_in": "r²SCAN+rVV10", "starting_structure": "a calculated one, made by putting other elements into a structure from the Materials Project or the Crystallography Open Database and relaxing it with the learned potential PET-OMat"}, "ground_state": {"method": "r²SCAN+rVV10", "program": "dft", "energy_above_hull_meV_per_atom": 36, "magnetic_order": "none"}, "notes_on_the_results": {"notes": ["In r²SCAN+rVV10 the least direct gap is only 0.50 eV, under our limit of 0.7 eV, below which a response of third order depends strongly on the gap, and may not be converged. So the lines' areas are unsettled, and nothing that rests on them counts as a value.", "Its lines under 50 cm⁻¹ aren't counted among the strongest, in the shares or in the efficiencies. They lie close to the laser's own line, and their areas go nearly as the inverse square of an unsure frequency. As calculated, and in percent of the strongest line above 50 cm⁻¹, those areas are under 1 at 15, 12 at 26, 3 at 28, 66 at 30 and under 1 at 38 cm⁻¹.", "By the unsettled areas, the line of largest area above 50 cm⁻¹, at 134 cm⁻¹ and of symmetry A1, has an efficiency of 3876 × 10⁻⁹ per cm and steradian, and 26% of the area of all the transverse lines above 50 cm⁻¹. Together, they have 14965 × 10⁻⁹ per cm and steradian.", "The line at 103 cm⁻¹ is 88% as strong as the strongest, so a small error could make them change places.", "In the vibration at 134 cm⁻¹, with the largest move of an atom taken as 0.1 Å, the first-order changes of length include 0.00 to +0.05 Å for In–Se (2.52 to 2.65 Å long, and changing most at 2.65).", "For the three strongest lines above 50 cm⁻¹ by the unsettled areas, the sites with at least 15% of the kinetic energy are: Se1 (76%) and Se2 (16%) in the A1 line at 134 cm⁻¹; In1 (38%), S (29%) and In3 (28%) in the A1 line at 103 cm⁻¹; In1 (37%), In3 (18%) and Se2 (16%) in the A1 line at 68 cm⁻¹. An element's sites are numbered in the structure's order.", "With a least direct gap of only 0.50 eV in r²SCAN+rVV10, the Raman strengths are rough, and in our test a gap of 1.2 eV gave ZnO the wrong strongest line. They grow fast as a gap narrows, so any error in the gap shows in them, and a laser of 2.33 eV that is near the real gap, or above it, gives other strengths, by resonance.", "The lowest frequency is too near zero to tell whether the crystal would distort, since for such a vibration a real one under 20 cm⁻¹ can't be told from an imaginary one.", "Polar modes are given at their transverse frequencies, with only the Raman area that is scattered within about 15 cm⁻¹ of those. Their longitudinal and oblique waves scatter at other frequencies, up to 320 cm⁻¹, and are left out of the lines, the total and the shares.", "The remaining notes are on the crystal's structure and ground state.", "In r²SCAN+rVV10, a gap as narrow as this crystal's is often half the real one, or less."]}, "run_times": {"this_property": ["r²SCAN+rVV10 finite-difference Γ-point phonons with their ground state, 2 runs (14 atoms): 4.8 min (112 k-points) and 14 min (420 k-points) on 16 vCPUs (AMD EPYC).", "r²SCAN DFPT permittivity and Born charges with their ground state (14 atoms, 112 k-points, further k-points of its own for the field's response): 88 s on 16 vCPUs (AMD EPYC).", "r²SCAN DFPT Raman tensors and χ⁽²⁾ with their ground state (14 atoms, 48 k-points, 312-point k-mesh for the density and further k-points of its own for the field's response): 34 min on 16 vCPUs (Intel Xeon).", "Together these used 15 vCPU-hours."]}}